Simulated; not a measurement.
{"formula": "RbCeSe2", "space_group": "P6_3/mmc", "property": "effective masses", "method": {"name": "r²SCAN+rVV10 without spin–orbit coupling or phonons, as the bare bands' conductivity masses, averaged over each edge's carriers at 300 K", "program": "The DFT code and BoltzTraP2 26.3.1"}, "notes": ["A carrier's mass is the harmonic mean over directions.", "The distance to the next band is the least at one k-point, among the states within 0.1 eV of the edge.", "The masses are averaged over magnetic domains.", "Spin–orbit coupling splits a degenerate valence top, and can make the holes' density-of-states mass lighter.", "The moments are held in their order, which a real crystal may have lost at 300 K. Another order, even of nearly the same energy, can halve or double a heavy mass.", "Values are capped at 50 mₑ. A heavier mass is only rough, and the interpolation's noise can make it far too light.", "The remaining notes are on the crystal's structure and ground state.", "r²SCAN leaves the 4f electron of trivalent Ce at the Fermi level, which can make an insulator a metal. A partly filled 4f shell has several states in r²SCAN, and a calculation can end in one that is up to 0.1 eV per atom above the lowest.", "r²SCAN+rVV10 can choose the wrong magnetic order, or give one to a crystal that really has none."], "caution": "Some of these results are doubtful; see the notes after them.", "values": {"electron_mass_mₑ": 17, "electron_masses_by_direction_mₑ": {"in the ab plane": 12, "along c": "over 50"}, "electron_density_of_states_mass_mₑ": 20, "effective_density_of_conduction_states_at_300_K_per_cm3": 2.2e+21, "distance_to_the_next_conduction_band_of_its_spin_eV": 0.0, "hole_mass_mₑ": "over 50", "hole_masses_by_direction_mₑ": {"in the ab plane": "over 50", "along c": "over 50"}, "hole_density_of_states_mass_mₑ": 26, "effective_density_of_valence_states_at_300_K_per_cm3": 3.4e+21, "distance_to_the_next_valence_band_of_its_spin_eV": 0.0}, "structure": {"cell": {"a": 4.382, "c": 15.818}, "sites": [["Rb", "2c", "1/3", "2/3", 0.25], ["Ce", "2a", 0, 0, 0], ["Se", "4f", "1/3", "2/3", 0.6014]], "relaxed_in": "r²SCAN+rVV10", "starting_structure": "a calculated one from the Alexandria database"}, "ground_state": {"method": "r²SCAN+rVV10", "program": "dft", "energy_above_hull_meV_per_atom": 0, "magnetic_order": "antiferromagnetic", "kind_of_order_is_decided_in_this_method": false}, "notes_on_the_results": {"notes": ["Electrons: 11.6 mₑ in the ab plane and 240 along c, with a harmonic mean of 17.0. Their density-of-states mass, with all bands and valleys, is 19.8 mₑ. Two bands of one spin meet at the edge, to within 5 meV.", "Holes: 66 mₑ in the ab plane and 5200 along c, with a harmonic mean of 98. Their density-of-states mass, with all bands and valleys, is 26.4 mₑ. Two bands of one spin meet at the edge, to within 5 meV.", "The gap of these bands, 0.99 eV, is well under HSE06's, 3.08, so their edges may be other states than the real ones, or have other shapes.", "The conduction band may be cerium's 4f, which r²SCAN misplaces.", "The magnetic cell is twice as large as the crystal's primitive cell. That folds the bands, so the next band can be the same one, brought from another wavevector.", "The remaining notes are on the crystal's structure and ground state.", "The magnetic order is undecided, since the lowest states are too close to rank with confidence.", "Beside the open 4f shell of trivalent Ce, the gap in r²SCAN+rVV10 usually opens at the 4f levels, and one of this size was typically a third of HSE06's in our tests."], "on_the_method": {"known_error": "We have no test on magnets or on bands as narrow as its electrons' and holes', whose masses depend strongly on the functional, and whose real carriers often hop as small polarons."}}, "run_times": {"this_property": ["r²SCAN+rVV10 single point with band energies, 7 runs (16 atoms, 200 k-points, spin-polarised): from 67 s (bands at 143 k-points) to 15 min (bands at 320 k-points) on 16 vCPUs, summing to 35 min.", "BoltzTraP2, band interpolation and Boltzmann transport (16 atoms, 24 bands, 382 irreducible k-points): 12 s on 4 vCPUs (Intel Xeon).", "Together these used 9.4 vCPU-hours."]}}